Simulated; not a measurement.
{"formula": "NaNb6O15F", "space_group": "Amm2", "property": "spin–orbit splittings at the band edges", "method": {"name": "r²SCAN with spin–orbit coupling", "program": "dft", "known_error": "In our tests on 11 semiconductors with no atom heavier than tellurium, r²SCAN's split-off energies were typically 5% under the measured ones (in Carrier and Wei, arXiv:cond-mat/0403409), while its gaps are usually too narrow, and its spin splittings have had only one test against measurement (Sakano et al., arXiv:1205.3005)."}, "notes": ["The bands, and so the gap, were made self-consistent with spin–orbit coupling, with no atom moved.", "Coordinates of k are in the reciprocal axes of the conventional cell.", "The remaining notes are on the crystal's structure and ground state.", "The gap in r²SCAN is typically 20 to 30% too narrow, by our tests."], "values": {"r²SCAN_gap_without_the_coupling_eV": 2.08, "r²SCAN_gap_with_the_coupling_eV": 2.08, "valence_top_at": "zone-boundary point k = (0.5, 0, 0)", "conduction_bottom_at": "Γ", "valence_spin_splitting_meV": 0, "valence_spin_splitting_coefficient_α_eV_Å": "under 0.05", "conduction_spin_splitting_meV": 0, "conduction_spin_splitting_coefficient_α_eV_Å": "under 0.05"}, "structure": {"cell": {"a": 3.891, "b": 10.347, "c": 14.726}, "sites": [["Na", "2a", 0, 0, 0], ["Nb", "2b", 0.5, 0, 0.1862], ["Nb", "2b", 0.5, 0, 0.4052], ["Nb", "4e", 0.5, 0.1794, 0.8471], ["Nb", "4e", 0.5, 0.1836, 0.593], ["O", "2a", 0, 0, 0.1822], ["O", "2b", 0.5, 0, 0.5417], ["O", "2b", 0.5, 0, 0.8917], ["O", "4d", 0, 0.1759, 0.5888], ["O", "4d", 0, 0.1767, 0.8647], ["O", "4e", 0.5, 0.1187, 0.2954], ["O", "4e", 0.5, 0.1325, 0.0906], ["O", "4e", 0.5, 0.1497, 0.7214], ["O", "4e", 0.5, 0.187, 0.4485], ["F", "2a", 0, 0, 0.4048]], "relaxed_in": "r²SCAN", "starting_structure": "a calculated one from the Materials Project"}, "ground_state": {"method": "r²SCAN", "program": "dft", "energy_above_hull_meV_per_atom": 54, "magnetic_order": "none"}, "notes_on_the_results": {"notes": ["Without the coupling, neither edge is a threefold level that lies clear of the other bands, so no split-off energy is given.", "Spins at the valence edge: the band's two branches lie within 1 meV of each other. Near the zone-boundary point k = (0.5, 0, 0) they have no splitting that is linear in k, or one with a coefficient under 0.05 eV Å. The fit gives about 0.006, which is too small to be resolved here.", "Spins at the conduction edge: the band's two branches lie within 1 meV of each other. Near Γ they have no splitting that is linear in k, or one with a coefficient under 0.05 eV Å. The fit gives about 0.030, which is too small to be resolved here."]}, "run_times": {"this_property": ["r²SCAN+SOC single point with band energies (23 atoms, 40 k-points, with a search for the band edges over many further k-points): 97 s on 16 vCPUs (AMD EPYC)."]}}